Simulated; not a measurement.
{"formula": "Rh2NiSi", "space_group": "Fm-3m", "property": "Bader charges", "method": {"name": "r²SCAN, with Bader's analysis of the density", "program": "our DFT code", "known_error": "In our tests on over 100 crystals, our DFT code's and VASP's mean charges of an element differed by 0.01 e in the median, and by about 0.3 e at most, in perchlorates, where our DFT code's match a calculation with all the electrons."}, "notes": ["Sites are numbered by element in the order of the structure's list, and are given only where an element's atoms differ by 0.05 e or more.", "A range is over the atoms of one site, which the magnetic order or its distortion makes unlike.", "A Bader charge is not an oxidation state: in a salt it's usually smaller, and in an alloy it also counts how the atoms share the space.", "Our own script averages the atoms' charges, and gives any maximum of the density on a bond between two like atoms of a non-metal or metalloid to those atoms.", "Electrons between the atoms, as in an electride, count as an atom's unless the density has a maximum there.", "The remaining notes are on the crystal's structure and ground state.", "r²SCAN can give a metal moments that are too large, or that the real one lacks, and can choose the wrong order."], "caution": "The crystal's structure or ground state is in some doubt; see the notes after the results.", "structure": {"cell": {"a": 5.837}, "sites": [["Rh", "8c", 0.25, 0.25, 0.25], ["Ni", "4a", 0, 0, 0], ["Si", "4b", 0.5, 0.5, 0.5]], "relaxed_in": "r²SCAN", "starting_structure": "a calculated one from the Alexandria database"}, "values": {"mean_charges_e": {"Rh": -0.54, "Ni": 0.31, "Si": 0.77}, "charges_of_unlike_sites_e": {"Si": {"from": 0.73, "to": 0.81}}, "mean_basin_volumes_Å3": {"Rh": 14.9, "Ni": 9.6, "Si": 10.3}}, "ground_state": {"method": "r²SCAN", "program": "our DFT code", "energy_above_hull_meV_per_atom": 56, "magnetic_order": "antiferromagnetic"}, "notes_on_the_results": {"notes": ["The remaining notes are on the crystal's structure and ground state.", "In its magnetic order, a distortion strains the crystal by up to 1.0% and shifts atoms by up to 0.07 Å, which is averaged out in the structure that is given."]}, "run_times": {"this_property": ["Our DFT code, r²SCAN single point with Bader charges (16 atoms, 1,024 k-points, spin-polarised): 51 s on 16 vCPUs (Intel Xeon)."]}}